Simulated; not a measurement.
{"formula": "NaGdCr2O8", "space_group": "I-4m2", "property": "relaxed structure and formation energy", "method": {"name": "r²SCAN", "program": "dft", "known_error": "On oxides and halides in our tests, it missed measured formation enthalpies by 0.07 eV per atom and volumes by 1% on average. Its competing phases and elements may have used any of our builds. Put on one zero, their energies agreed within 0.13 meV per atom in nine of ten, but about one magnetic run in fifty ended in another state."}, "notes": ["A learned potential took the relaxation's first steps, and DFT finished it. No distortion of lower symmetry was looked for, except any that an order of spins or orbitals brings, so the crystal may be unstable against one.", "The hull is built from a list of measured and predicted phases of these elements, in the same method. Most of those were relaxed by a learned potential and then loosely by DFT, which in a few left the potential's cell as it was.", "In our tests the cohesive energies of 22 transition metals missed by 0.4 eV per atom on average, and a compound carries its elements' errors in proportion.", "A label such as Cr1 counts that element's sites, in the structure's order.", "Our list of phases has no other structure of this formula, so none was compared.", "The gap in r²SCAN is typically 20 to 30% too narrow, by our tests.", "r²SCAN can choose the wrong magnetic order, or give one to a crystal that really has none."], "caution": "Some of these results are doubtful; see the notes after them.", "structure": {"cell": {"a": 7.203, "c": 6.23}, "sites": [["Na", "2a", 0, 0, 0], ["Gd", "2c", 0, 0.5, 0.25], ["Cr", "2b", 0, 0, 0.5], ["Cr", "2d", 0, 0.5, 0.75], ["O", "8i", 0.1841, 0, 0.6545], ["O", "8i", 0.3226, 0, 0.0849]], "relaxed_in": "r²SCAN", "before_relaxation": {"source": "a calculated one, made by putting other elements into a structure from the Materials Project or the Crystallography Open Database and relaxing it with the learned potential PET-OMat", "space_group": "I-4m2", "cell": {"a": 7.3, "c": 6.292}, "sites": [["Na", "2a", 0, 0, 0], ["Gd", "2c", 0, 0.5, 0.25], ["Cr", "2b", 0, 0, 0.5], ["Cr", "2d", 0, 0.5, 0.75], ["O", "8i", 0.1844, 0, 0.6544], ["O", "8i", 0.3237, 0, 0.0837]]}}, "values": {"formation_energy_eV_per_atom": -2.381, "energy_above_hull_meV_per_atom": 0, "cohesive_energy_eV_per_atom": 5.28, "band_gap_eV": 2.45, "gap_is_direct": true, "least_direct_gap_eV": 2.45, "density_g_per_cm3": 4.23, "volume_Å3_per_atom": 13.47, "magnetic_order": "ferromagnetic", "kind_of_order_is_decided_in_this_method": false, "net_moment_μB_per_formula_unit": 7.0, "dimensions_of_bonding": 3, "is_polar": false, "nearest_neighbours_Å": {"Cr–O": 1.64, "Gd–O": 2.35, "Na–O": 2.38}, "neighbours": {"Na": "8 O (4 at 2.38 and 4 at 2.53 Å) [distorted NaO₈ triangular dodecahedron]", "Gd": "8 O (4 at 2.35 and 4 at 2.45 Å) [distorted GdO₈ triangular dodecahedron]", "Cr1": "4 O at 1.64 Å [CrO₄ tetrahedron]", "Cr2": "4 O at 1.64 Å [CrO₄ tetrahedron, angles 102 to 113°]", "O1": "1 Cr at 1.64 Å, 1 Gd at 2.35 Å and 1 Na at 2.53 Å", "O2": "1 Cr at 1.64 Å, 1 Na at 2.38 Å and 1 Gd at 2.45 Å"}, "shortest_distances_of_other_pairs_Å": {"Na–Cr": 3.11, "Gd–Cr": 3.11, "Na–Gd": 3.92, "Cr–Cr": 3.92}, "lowest_mixture_of_other_formulas": [{"formula": "Gd2Cr3O12", "space_group": "P-42_1m", "share_of_atoms": 0.708, "formation_energy_eV_per_atom": -2.459, "structure_is_by_analogy": true}, {"formula": "Na2CrO4", "space_group": "Cmcm", "share_of_atoms": 0.292, "formation_energy_eV_per_atom": -2.063, "structure_is_from": "the Materials Project"}], "energy_above_that_mixture_meV_per_atom": -37}, "notes_on_the_results": {"notes": ["Another state ties with parallel spins, which are shown by convention.", "The lowest orders that were compared lie within 1 meV per magnetic atom of each other, so in this method the crystal would order only below about 10 K, if at all, unless other pairs of spins couple more strongly.", "Through its 8 O, Na shares edges with 4 Gd and 2 Cr, and corners with 4 Cr. Through its 8 O, Gd shares edges with 4 Na and 2 Cr, and corners with 4 Cr. Through its 4 O, Cr1 shares edges with 2 Na, and corners with 4 Gd. Through its 4 O, Cr2 shares edges with 2 Gd, and corners with 4 Na.", "The formation energy is relative to bcc Na, ferromagnetic hcp Gd, antiferromagnetic bcc Cr and O₂ molecules.", "The magnetic order is undecided, since the lowest states are too close to rank with confidence.", "The band gap is direct, at Γ. Both edges of the gap belong to the majority spin."]}, "run_times": {"relaxation_and_ground_state": ["r²SCAN single point, 7 runs (spin-polarised): from 5 s (12 atoms, 32 k-points, light settings) to 36 s (12 atoms, 256 k-points) on 4 vCPUs, summing to 2.3 min.", "r²SCAN single point, 2 runs (spin-polarised): 46 s (24 atoms, 128 k-points) and 56 s (48 atoms, 4×4×4 k-mesh) on 16 vCPUs (Intel Xeon).", "r²SCAN relaxation (12 atoms, 4×4×4 k-mesh, spin-polarised, 5 steps): 12 s on 4 vCPUs (AMD EPYC).", "r²SCAN single point with band energies (12 atoms, 256 k-points, bands at 60 k-points, spin-polarised): 13 s on 16 vCPUs (AMD EPYC).", "r²SCAN single point with band energies (12 atoms, 256 k-points, bands at 3 k-points, spin-polarised): 25 s on 4 vCPUs (Intel Xeon).", "Together these used 42 vCPU-minutes."]}}